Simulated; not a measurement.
{"formula": "Cs2AmO2Cl4", "space_group": "C2/m", "property": "band gap", "method": {"name": "HSE06, without phonons or spin–orbit coupling", "program": "our DFT code", "known_error": "We have no test on such magnets, and in our tests on four magnetic dioxides of actinides HSE06 missed the measured gap by 0.3 eV on average."}, "notes": ["With americium this gap may depend on the code: in our one test, of its diiodide, VASP's was 0.4 eV narrower than our DFT code's.", "Spin–orbit coupling, which is left out, splits a partly filled f shell, and may change this gap markedly.", "Coordinates of k are in the reciprocal axes of the conventional cell.", "The remaining notes are on the crystal's structure and ground state.", "Nearly all the compounds of Am from which the hull is built are copies of like elements' compounds, so a missing competing phase is likelier than usual.", "A partly filled 5f shell has several states in r²SCAN, and a calculation can end in one that is up to 0.1 eV per atom above the lowest, with another gap and another ranking of the magnetic orders. In our tests against measurement, r²SCAN bound trivalent americium too weakly, by about 0.8 eV for each Am atom, and tetravalent by 0.4. So it can make americium divalent where it really isn't.", "r²SCAN puts the filled 5f levels of americium too high and the empty ones too low, so the real gap may be much wider than r²SCAN's, as it was by 1.5 to 2 eV in our tests of three dioxides.", "r²SCAN+rVV10 can choose the wrong magnetic order, or give one to a crystal that really has none."], "caution": "The crystal's structure or ground state is in some doubt; see the notes after the results.", "values": {"band_gap_eV": 2.25, "gap_type": "direct", "valence_top_at": "zone-boundary point k = (0, 0, 0.5)", "conduction_bottom_at": "zone-boundary point k = (0, 0, 0.5)", "least_direct_gap_eV": 2.25, "band_gap_with_spin_orbit_eV": null}, "structure": {"cell": {"a": 11.661, "b": 7.749, "c": 5.702, "beta": 98.42}, "sites": [["Cs", "4i", 0.3385, 0, 0.6877], ["Am", "2a", 0, 0, 0], ["O", "4i", 0.1151, 0, 0.2293], ["Cl", "8j", 0.1016, 0.2538, 0.7923]], "relaxed_in": "r²SCAN+rVV10", "starting_structure": "a guess, made by putting other elements into another crystal's structure, with its cell estimated from like compounds, by learned potentials and a fit to DFT's volumes"}, "ground_state": {"method": "r²SCAN+rVV10", "program": "our DFT code", "energy_above_hull_meV_per_atom": 1, "band_gap_eV": 1.1, "band_gap_with_spin_orbit_eV": 1.01, "magnetic_order": "ferromagnetic", "kind_of_order_is_decided_in_this_method": false}, "notes_on_the_results": {"notes": ["Both edges belong to the majority spin.", "HSE06 with spin–orbit coupling isn't set up here for magnets. The change that the coupling makes in r²SCAN+rVV10 would leave a gap of 2.16 eV, but what it does to this partly filled shell there needn't hold in HSE06.", "The remaining notes are on the crystal's structure and ground state.", "The ground state's moments on americium are the spins alone, without the orbital moments that spin–orbit coupling brings. The real moments on americium, and their order, may be quite different, or they may vanish.", "The magnetic order is undecided, since the lowest states are too close to rank with confidence.", "The gap depends on the order: in r²SCAN+rVV10 and on the same k-points, another state, with opposed spins and no net moment, has a gap that is 0.12 eV wider."]}, "run_times": {"this_property": ["Our DFT code, HSE06 single point with band energies (9 atoms, 36 k-points, bands at 4 k-points, spin-polarised): 2.6 min on 16 vCPUs (Intel Xeon).", "Our DFT code, PBEsol+U single point, 2 runs (9 atoms, 12 k-points, spin-polarised): 9 to 10 s each on 4 vCPUs (Intel Xeon).", "Our DFT code, PBEsol+U search for the lowest filling of the orbitals (9 atoms, 12 k-points, spin-polarised, light settings): 21 s on 4 vCPUs (Intel Xeon).", "Our DFT code, HSE06 single point (9 atoms, 36 k-points, spin-polarised): 1.7 min on 16 vCPUs (Intel Xeon).", "Together these used 71 vCPU-minutes."]}}